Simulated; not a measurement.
{"formula": "Fe15Ir", "space_group": "Pm-3m", "property": "orbital make-up of the electronic states", "method": {"name": "r²SCAN, with Löwdin's projections of the states", "program": "our DFT code", "known_error": "In our tests on 61 crystals, our DFT code and VASP agreed within 0.05 eV on a centre and 1 point on a share nine times in ten, but another choice of orbitals often changes a share by 10 to 60% of itself, and typically moves a centre by 0.1 eV, or by 0.3 for an early metal's d and 0.7 for a metal's p."}, "notes": ["Our DFT code projects the states on free atoms' orbitals, made orthogonal by Löwdin's method, and our own script averages over energy, so counts and shares are approximate.", "A shell's centre is the mean energy of the middle 80% of its filled states, over all its element's atoms, and its marks are the means around their 10% and 90% points. Its count includes its share of the bonds, so a formally empty shell has one too.", "Energies are from the Fermi level, and states are counted down to −12 eV. A shell may have gaps between its marks, so its centre is a mean and needn't be a level. Weight in a distant band can pull a mark far out, and the centre too.", "Densities of states are of both spins, and are converged to about 5%, except beside narrow peaks and in dips. Those at the Fermi level are averaged over about 0.1 eV, so beside a steep edge they take in its tail.", "The rest of the states lies in shells that aren't named, such as most elements' outer s, or in no orbital, as between the atoms. Most metals' empty p shells aren't projected on, so their neighbours' counts and shares take in part of that weight.", "These states are calculated without spin–orbit coupling, which would split Ir 5d.", "The remaining notes are on the crystal's structure and ground state.", "r²SCAN can give a metal moments that are too large, or that the real one lacks, and can choose the wrong order."], "structure": {"cell": {"a": 5.762}, "sites": [["Fe", "1a", 0, 0, 0], ["Fe", "3c", 0, 0.5, 0.5], ["Fe", "3d", 0.5, 0, 0], ["Fe", "8g", 0.2468, 0.2468, 0.2468], ["Ir", "1b", 0.5, 0.5, 0.5]], "relaxed_in": "r²SCAN", "starting_structure": "a calculated one, made by putting other elements into a structure from the Materials Project or the Crystallography Open Database and relaxing it with the learned potential PET-OMat"}, "values": {"filled_shells": {"Fe 3d": {"electrons_per_atom": 6.7, "centre_eV": -2.37, "lower_mark_eV": -4.5, "upper_mark_eV": -0.7}, "Ir 5d": {"electrons_per_atom": 8.1, "centre_eV": -3.37, "lower_mark_eV": -5.3, "upper_mark_eV": -0.8}}, "states_at_the_fermi_level_per_eV_per_atom": 0.73, "mean_states_per_eV_per_atom_in_ranges_from_the_fermi_level": {"−1.5 to 0 eV": 1.48, "−0.3 to 0 eV": 0.82, "0 to 0.3 eV": 0.55, "0 to 1.5 eV": 0.49}, "shares_at_the_fermi_level_percent": {"Fe 3d": 86, "Ir 5d": 4, "the rest": 10}, "states_at_the_fermi_level_per_eV_per_atom_of_its_element": {"Fe 3d": 0.67, "Ir 5d": 0.44}}, "ground_state": {"method": "r²SCAN", "program": "our DFT code", "energy_above_hull_meV_per_atom": 0, "magnetic_order": "ferromagnetic"}, "notes_on_the_results": {"notes": ["Within 1.5 eV of the Fermi level the density of states, per eV and atom and averaged over about 0.1 eV, is highest (1.95) at −1.30 eV. It stays above half of that from −2.58 to −0.33 eV, which reaches beyond those 1.5 eV. Within 1.5 eV of the Fermi level it is lowest (0.30) at +0.45 eV."]}, "run_times": {"this_property": ["Our DFT code, r²SCAN single point with density of states (16 atoms, 6×6×6 k-mesh, 12×12×12 k-mesh for the density of states, spin-polarised): 45 s on 16 vCPUs (AMD EPYC)."]}}